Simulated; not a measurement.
{"material": "amorphous SiO₂/largely crystalline HfO₂ with an oxide layer of Li", "family": "dipole layers between amorphous silica and largely crystalline hafnia", "design": {"dopant": "Li", "codopant": null, "share": 50}, "added_cations_1e14_per_cm2": {"Li": 7.26}, "method": "Learned potentials made this structure. NEP89 quenched the two films, and PET-MAD relaxed them, and then, with every mass set to 25 u, melted the middle of the stack at 5000 K, held it at 3200 K for 4.5 ps, cooled it to 1400 K in 9 ps and then to 100 K, and relaxed it. r²SCAN at 500 eV (PAW, Γ point, dipole correction) then relaxed it for up to 12 steps, towards 0.12 eV/Å. Atoms tagged 0 stayed where the potentials put them, and those tagged 2 moved as one body. The undoped stacks' and crystalline oxides' values were calculated beforehand in the DFT code, with the same PAW files. A threshold shift is the vacuum step of a blank, which is the same stack with a layer of HfO₂, less this stack's.", "check_against_measurements": "This method missed its check: for six elements, differences between mean shifts were 0.32 V off, where 0.25 was allowed and predicting no change gives 0.44. That supports a large change's direction, and not its size. The other quantities are unchecked. No measured shift was compared for Li.", "limits": "There is no silicon channel, gate metal or fixed charge, and the layer was put at the interface by hand. The potentials have no explicit long-range electrostatics. PET-MAD's energies favour large dipoles more than r²SCAN's do, so it probably exaggerates differences between layers. The slab's free faces can set its gap. The melt's height is fixed by an assumed volume for each oxide, which the added thickness mostly repeats.", "note": "This is one small glass. Its step scatters from glass to glass by 0.6 to 1.2 V, depending on the layer, so only the mean of many is a prediction. A state's shares are as the DFT code divides it among the atoms, and another division would give other shares.", "zero_of_the_shifts": "The blank only adds HfO₂ to HfO₂, which should shift nothing, yet its vacuum step lies 0.26 ± 0.05 V from that of the stack with no layer, for an unknown cause. So the zero of these shifts is unsure by about that much, and those from the blank were mostly more negative than the measured ones.", "threshold_shift_of_all_cells_V": {"mean": -0.852, "standard_error": 0.079, "cells": 126, "mean_from_the_stack_with_no_layer": -0.586}, "r2SCAN": {"vacuum_step_hafnia_less_silica_eV": -0.87, "slab_gap_eV": 4.56, "highest_filled_state_shares": {"O": 0.94, "Si": 0.0, "Hf": 0.04, "Li": 0.01}, "lowest_empty_state_shares": {"O": 0.4, "Si": 0.0, "Hf": 0.6, "Li": 0.0}, "threshold_shift_V": -0.098, "largest_force_left_eV_per_angstrom": 0.104, "dopants": {"Li": {"effective_coordination_number": 3.2, "oxygen_bond_angstrom": 2.005, "share_of_its_oxygens_on_Si": 0.48, "share_of_its_oxygens_on_Hf": 0.68}}, "Si_O_Si_bridges": 45, "oxygens_on_one_Si": 7, "O_O_bonds": 0}, "structure_from_the_learned_potentials": {"cell_angstrom": [10.5, 10.5, 28.0], "elements": "O O O Si O O Si O O Si Si Si O O Si Si O Si O Si O Si Si Si O O Si O Si O O O Si Si O O Si O O Si O O Si O O O O O O O O O O Si O Si Si O O Si O O O O O O O O Si O O O O Hf Hf O O O O O O O O Hf Hf O O Hf O O O Hf O O O O Hf Hf O O O O Hf O Hf O O O Hf O Hf Hf O O O O O Hf Hf Hf O O O Hf Hf O O Hf O Hf O O O Hf O Hf O O O O Hf O Hf O Li Li O O O Li O Li Li Li Li Li", "tags": "011011110011110001000010000011011101011110111101000011001110011110001010212112212221211212111111112222111222212212111221122122111222221121122211111111111111", "positions_angstrom": [[9.99, 1.163, 5.66], [5.798, 9.231, 10.907], [5.833, 7.853, 14.211], [6.334, 0.602, 7.45], [9.808, 8.103, 9.605], [10.064, 9.718, 12.164], [9.348, 3.446, 10.992], [0.908, 9.743, 10.144], [8.33, 4.993, 8.153], [7.31, 4.896, 9.417], [1.088, 2.904, 9.102], [4.426, 8.867, 10.079], [7.845, 0.067, 11.343], [9.264, 4.7, 12.034], [10.016, 8.405, 8.041], [2.273, 7.023, 7.27], [2.165, 5.665, 6.372], [8.476, 6.12, 11.939], [5.89, 4.426, 8.736], [10.462, 2.546, 6.45], [2.137, 4.033, 8.442], [7.879, 7.685, 6.227], [3.834, 4.695, 12.443], [8.198, 4.75, 6.536], [9.816, 9.944, 7.54], [5.176, 10.099, 6.898], [4.969, 8.501, 7.12], [7.59, 0.715, 6.432], [5.138, 2.019, 12.163], [7.357, 6.045, 10.599], [8.616, 7.689, 7.665], [4.604, 3.469, 11.698], [0.015, 8.529, 11.002], [9.142, 0.535, 12.207], [2.608, 6.528, 8.795], [7.936, 3.559, 10.183], [9.007, 10.452, 6.215], [3.249, 4.322, 13.85], [2.851, 5.309, 11.269], [6.568, 0.124, 10.395], [2.082, 0.353, 12.2], [3.49, 7.952, 6.676], [6.019, 6.302, 13.902], [9.407, 7.403, 11.929], [0.167, 3.762, 10.113], [4.197, 1.386, 13.312], [8.546, 9.016, 5.463], [9.618, 1.969, 11.607], [6.987, 0.029, 8.815], [0.841, 7.789, 7.32], [8.214, 6.169, 5.693], [1.482, 3.083, 6.089], [3.862, 7.576, 10.857], [7.106, 1.289, 14.098], [6.249, 7.796, 6.382], [5.566, 3.624, 7.338], [2.527, 6.675, 10.458], [5.809, 5.382, 15.205], [1.897, 1.726, 9.863], [2.477, 4.132, 6.857], [10.492, 2.224, 8.032], [5.468, 1.253, 10.729], [7.571, 6.152, 13.312], [3.435, 10.098, 9.963], [5.067, 5.823, 12.651], [5.664, 2.043, 7.65], [4.088, 3.887, 6.709], [4.992, 8.235, 8.709], [2.044, 0.265, 10.592], [6.736, 4.058, 6.289], [1.301, 7.441, 11.177], [9.41, 3.754, 6.106], [3.645, 0.432, 20.523], [9.04, 0.528, 18.337], [2.233, 5.689, 21.008], [2.677, 0.543, 16.795], [2.686, 9.064, 18.745], [8.853, 2.19, 22.487], [8.855, 9.186, 22.489], [2.384, 5.781, 18.847], [1.118, 0.439, 20.722], [6.369, 3.94, 20.723], [0.796, 9.19, 22.534], [6.426, 5.8, 17.115], [10.149, 0.438, 22.115], [10.074, 5.472, 18.115], [2.001, 4.053, 16.85], [2.234, 9.189, 21.008], [6.666, 2.069, 12.738], [8.854, 5.69, 22.49], [3.603, 9.51, 15.041], [8.835, 3.954, 18.458], [7.616, 2.114, 18.891], [0.216, 7.899, 17.48], [7.644, 5.785, 18.927], [8.122, 0.732, 16.66], [3.759, 7.346, 18.397], [6.445, 1.945, 17.105], [8.897, 7.433, 20.53], [3.604, 9.187, 22.481], [8.897, 0.434, 20.532], [0.795, 2.19, 22.536], [1.717, 9.261, 16.764], [5.357, 7.772, 17.178], [1.106, 5.988, 16.903], [6.37, 0.441, 20.722], [3.644, 3.936, 20.524], [1.116, 3.939, 20.72], [4.897, 7.439, 22.11], [4.884, 5.553, 18.407], [7.485, 9.19, 21.015], [2.232, 2.19, 21.007], [8.177, 9.197, 18.797], [6.043, 2.189, 22.536], [5.424, 0.237, 17.153], [7.464, 4.013, 17.043], [6.61, 2.355, 15.179], [4.896, 0.438, 22.108], [10.149, 3.938, 22.114], [1.368, 1.986, 17.068], [2.452, 2.291, 18.85], [1.118, 7.438, 20.722], [6.37, 7.44, 20.724], [3.475, 3.999, 18.372], [4.897, 3.939, 22.109], [6.044, 5.688, 22.537], [6.448, 10.332, 14.334], [2.479, 0.492, 14.147], [1.014, 9.567, 14.871], [7.484, 2.19, 21.014], [3.602, 2.187, 22.478], [3.604, 5.69, 22.479], [0.797, 5.688, 22.534], [10.149, 7.438, 22.114], [2.638, 7.338, 16.686], [8.97, 7.387, 18.316], [3.646, 7.435, 20.523], [4.777, 3.125, 17.178], [0.238, 0.134, 17.345], [8.894, 3.937, 20.532], [7.484, 5.69, 21.016], [6.043, 9.191, 22.536], [5.375, 9.285, 15.75], [0.33, 6.052, 15.143], [1.678, 3.901, 14.65], [9.775, 0.153, 15.342], [8.707, 0.872, 13.771], [7.998, 6.975, 16.614], [1.379, 1.98, 15.002], [4.744, 3.655, 15.12], [10.112, 2.468, 18.074], [3.71, 0.367, 18.489], [8.945, 6.15, 15.105], [0.696, 7.697, 14.152], [5.52, 6.584, 11.011], [6.365, 9.114, 12.924]]}, "structure_after_r2SCAN": {"cell_angstrom": [10.5, 10.5, 28.0], "elements": "O O O Si O O Si O O Si Si Si O O Si Si O Si O Si O Si Si Si O O Si O Si O O O Si Si O O Si O O Si O O Si O O O O O O O O O O Si O Si Si O O Si O O O O O O O O Si O O O O Hf Hf O O O O O O O O Hf Hf O O Hf O O O Hf O O O O Hf Hf O O O O Hf O Hf O O O Hf O Hf Hf O O O O O Hf Hf Hf O O O Hf Hf O O Hf O Hf O O O Hf O Hf O O O O Hf O Hf O Li Li O O O Li O Li Li Li Li Li", "tags": "011011110011110001000010000011011101011110111101000011001110011110001010212112212221211212111111112222111222212212111221122122111222221121122211111111111111", "positions_angstrom": [[9.99, 1.163, 5.66], [5.84, 9.258, 10.877], [6.115, 8.1, 14.045], [6.334, 0.602, 7.45], [9.845, 8.192, 9.604], [10.194, 9.735, 12.124], [9.376, 3.461, 10.908], [1.123, 9.673, 10.181], [8.33, 4.993, 8.153], [7.31, 4.896, 9.417], [1.084, 2.926, 9.084], [4.448, 8.961, 10.045], [7.92, 0.006, 11.366], [9.306, 4.685, 11.986], [10.016, 8.405, 8.041], [2.273, 7.023, 7.27], [2.165, 5.665, 6.372], [8.563, 6.13, 11.88], [5.89, 4.426, 8.736], [10.462, 2.546, 6.45], [2.137, 4.033, 8.442], [7.879, 7.685, 6.227], [4.086, 4.849, 12.348], [8.198, 4.75, 6.536], [9.816, 9.944, 7.54], [5.176, 10.099, 6.898], [4.969, 8.501, 7.12], [7.59, 0.715, 6.432], [5.414, 2.227, 12.068], [7.428, 6.073, 10.564], [8.616, 7.689, 7.665], [4.944, 3.692, 11.582], [0.114, 8.516, 10.989], [9.29, 0.562, 12.089], [2.608, 6.528, 8.795], [7.944, 3.556, 10.145], [9.007, 10.452, 6.215], [3.539, 4.43, 13.754], [3.021, 5.358, 11.21], [6.644, 0.138, 10.396], [2.299, 0.516, 12.148], [3.49, 7.952, 6.676], [6.182, 6.528, 13.806], [9.47, 7.43, 11.873], [0.18, 3.853, 10.043], [4.478, 1.655, 13.24], [8.546, 9.016, 5.463], [9.712, 1.929, 11.336], [6.987, 0.029, 8.815], [0.841, 7.789, 7.32], [8.214, 6.169, 5.693], [1.482, 3.083, 6.089], [3.83, 7.722, 10.847], [7.416, 1.544, 13.936], [6.249, 7.796, 6.382], [5.566, 3.624, 7.338], [2.589, 6.707, 10.442], [5.935, 5.671, 15.136], [1.89, 1.749, 9.821], [2.477, 4.132, 6.857], [10.492, 2.224, 8.032], [5.618, 1.328, 10.704], [7.71, 6.208, 13.264], [3.564, 10.257, 9.854], [5.206, 6.082, 12.56], [5.664, 2.043, 7.65], [4.088, 3.887, 6.709], [4.992, 8.235, 8.709], [2.164, 0.324, 10.564], [6.736, 4.058, 6.289], [1.32, 7.365, 11.183], [9.41, 3.754, 6.106], [4.112, 0.801, 20.284], [9.472, 0.883, 18.117], [2.7, 6.057, 20.769], [3.056, 0.959, 16.406], [3.155, 9.45, 18.477], [9.321, 2.559, 22.249], [9.323, 9.555, 22.25], [2.799, 6.132, 18.623], [1.585, 0.808, 20.484], [6.836, 4.309, 20.484], [1.263, 9.558, 22.296], [6.825, 6.126, 16.92], [10.617, 0.807, 21.876], [10.486, 5.821, 17.869], [2.416, 4.396, 16.626], [2.701, 9.557, 20.769], [6.974, 2.272, 12.551], [9.322, 6.059, 22.251], [3.894, 9.749, 14.927], [9.239, 4.316, 18.216], [8.036, 2.478, 18.66], [0.63, 8.233, 17.224], [8.066, 6.141, 18.692], [8.562, 1.089, 16.432], [4.178, 7.678, 18.177], [6.857, 2.264, 16.902], [9.364, 7.802, 20.292], [4.071, 9.555, 22.242], [9.365, 0.803, 20.293], [1.262, 2.558, 22.297], [2.14, 9.591, 16.572], [5.783, 8.103, 16.999], [1.525, 6.322, 16.666], [6.837, 0.81, 20.484], [4.111, 4.305, 20.286], [1.583, 4.307, 20.481], [5.364, 7.807, 21.871], [5.298, 5.892, 18.211], [7.952, 9.559, 20.777], [2.699, 2.559, 20.769], [8.617, 9.551, 18.559], [6.51, 2.558, 22.297], [5.811, 0.57, 16.933], [7.883, 4.361, 16.787], [6.949, 2.656, 14.973], [5.364, 0.807, 21.869], [10.617, 4.307, 21.875], [1.739, 2.367, 16.851], [2.889, 2.621, 18.612], [1.586, 7.807, 20.483], [6.838, 7.809, 20.486], [3.884, 4.345, 18.151], [5.364, 4.307, 21.87], [6.511, 6.057, 22.298], [6.743, 10.596, 14.156], [2.766, 0.821, 14.087], [1.315, 9.9, 14.73], [7.951, 2.559, 20.776], [4.069, 2.556, 22.24], [4.071, 6.059, 22.241], [1.264, 6.056, 22.296], [10.616, 7.807, 21.875], [3.056, 7.658, 16.474], [9.386, 7.739, 18.056], [4.113, 7.803, 20.284], [5.197, 3.434, 17.016], [0.717, 0.48, 17.255], [9.362, 4.306, 20.293], [7.952, 6.058, 20.778], [6.511, 9.56, 22.297], [5.698, 9.579, 15.568], [0.728, 6.354, 14.914], [1.866, 4.23, 14.427], [10.207, 0.626, 15.137], [8.996, 1.082, 13.621], [8.39, 7.313, 16.372], [1.528, 2.307, 14.814], [5.01, 3.911, 15.02], [10.506, 2.838, 17.841], [4.121, 0.781, 18.212], [9.323, 6.494, 14.867], [1.047, 8.082, 13.994], [5.712, 6.961, 10.977], [6.793, 9.305, 12.803]]}, "run_times": ["melt and quench of 2 cells with the learned potential PET-MAD, 64 runs (156 atoms): 1,979 to 5,468 s each on 4 vCPUs (AMD EPYC, Intel Xeon).", "r²SCAN relaxation, 126 runs (156 atoms): 79 to 797 s each on 16 vCPUs (AMD EPYC, Intel Xeon).", "HSE06 single point, 4 runs (156 atoms): 360 to 636 s each on 16 vCPUs (AMD EPYC, Intel Xeon)."]}